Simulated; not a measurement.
{"formula": "K2AgAs", "space_group": "Cmcm", "property": "relaxed structure and formation energy", "method": {"name": "r²SCAN+rVV10", "program": "dft", "known_error": "On compounds with a large volume per atom in our tests, it missed measured formation enthalpies by 0.06 eV per atom and volumes by 1.7% on average. Its competing phases and elements may have used one too. Put on one zero, their energies agreed within 0.13 meV per atom in nine of ten, but about one magnetic run in fifty ended in another state."}, "notes": ["A learned potential took the relaxation's first steps, and DFT finished it. No distortion of lower symmetry was looked for, except any that an order of spins or orbitals brings, so the crystal may be unstable against one.", "The hull is built from a list of measured and predicted phases of these elements, in the same method. Most of those were relaxed by a learned potential and then loosely by DFT, which in a few left the potential's cell as it was.", "In our tests the cohesive energies of 22 transition metals missed by 0.4 eV per atom on average, and a compound carries its elements' errors in proportion.", "The formation energy is relative to bcc K, fcc Ag and grey As.", "Our list of phases has no other structure of this formula, so none was compared.", "The gap in r²SCAN+rVV10 is typically 20 to 30% too narrow, by our tests."], "structure": {"cell": {"a": 9.894, "b": 7.873, "c": 5.949}, "sites": [["K", "8g", 0.1713, 0.3577, 0.25], ["Ag", "4a", 0, 0, 0], ["As", "4c", 0, 0.7391, 0.25]], "relaxed_in": "r²SCAN+rVV10", "before_relaxation": {"source": "a measured one from the Crystallography Open Database", "space_group": "C222_1", "cell": {"a": 7.92, "b": 10.02, "c": 6.02}, "sites": [["K", "8c", 0.1413, 0.1714, 0.003], ["Ag", "4b", 0, 0.5018, 0.25], ["As", "4a", 0.7581, 0, 0]]}}, "values": {"formation_energy_eV_per_atom": -0.486, "energy_above_hull_meV_per_atom": 0, "cohesive_energy_eV_per_atom": 2.51, "band_gap_eV": 1.47, "gap_is_direct": false, "least_direct_gap_eV": 1.58, "density_g_per_cm3": 3.74, "volume_Å3_per_atom": 28.96, "magnetic_order": "none", "dimensions_of_bonding": 3, "is_polar": false, "nearest_neighbours_Å": {"Ag–As": 2.54, "K–As": 3.38}, "neighbours": {"K": "4 As (1 at 3.38, 1 at 3.45 and 2 at 3.51 Å) and 1 K at 3.39 Å [KAs₄, with angles of 87, 114, 116 and 135°]", "Ag": "2 As at 2.54 Å (180° apart) and 2 Ag at 2.97 Å", "As": "2 Ag at 2.54 Å (72° apart) and 8 K (2 at 3.38, 2 at 3.45 and 4 at 3.51 Å)"}, "shortest_distances_of_other_pairs_Å": {"K–Ag": 3.61}, "lowest_mixture_of_other_formulas": [{"formula": "K3Ag3As2", "space_group": "R-3m", "share_of_atoms": 0.5, "formation_energy_eV_per_atom": -0.422, "structure_is_from": "the Materials Project"}, {"formula": "K5AgAs2", "space_group": "P6_3/mmc", "share_of_atoms": 0.5, "formation_energy_eV_per_atom": -0.47, "structure_is_by_analogy": true}], "energy_above_that_mixture_meV_per_atom": -40}, "measured": ["Measured at an unlisted temperature, in space group C222_1: a = 7.920 Å, b = 10.020 Å and c = 6.020 Å (Zeitschrift für Naturforschung B 32, 745, 1977; COD 7209309). The relaxed volume is 3.0% smaller. The relaxed crystal is more symmetric than the measured one: its cell's shape differs by strains of up to 0.4%, and its atoms are displaced by up to 0.02 Å.", "Measured on K2AgAs (C2221): volume 29.86 Å³/atom (diffraction)."], "notes_on_the_results": {"notes": ["The crystal's relaxation began in space group C222_1 with 8 atoms in the primitive cell, and ended within 0.03 Å of the higher symmetry of space group Cmcm.", "The relaxed crystal is itself among the listed phases, one from the Materials Project, and the Materials Project or the COD lists a sample in its space group.", "No moments survive from a start with parallel spins.", "The band gap is indirect, from the zone-boundary point k = (1, 0, 0) to Γ. The least direct gap lies at Γ. Here k is in the reciprocal axes of the conventional cell."]}, "run_times": {"relaxation_and_ground_state": ["r²SCAN+rVV10 single point, 2 runs (8 atoms): 10 s (36 k-points, spin-polarised) and 12 s (180 k-points) on 4 vCPUs.", "r²SCAN+rVV10 relaxation (8 atoms, 36 k-points, 6 steps): 12 s on 4 vCPUs (AMD EPYC).", "r²SCAN+rVV10 single point with band energies, 2 runs (8 atoms, 36 k-points): 5 s (bands at 8 k-points) and 14 s (bands at 70 k-points) on 4 vCPUs (AMD EPYC).", "Together these used 3.5 vCPU-minutes."]}}